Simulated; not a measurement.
{"formula": "Sm2Zr2O7", "space_group": "Fd-3m", "property": "surface energy and band edges", "of": {"face": "(1 1 1)", "terminations": ["3 O, with SmZr3 at 0.53 Å beneath it as cut", "3 O, with O at 0.23 Å beneath it as cut"]}, "method": {"name": "r²SCAN on a slab", "program": "our DFT code"}, "notes": ["The cut breaks 8.2 Sm–O (2.30 to 2.56 Å) and 6.1 Zr–O (2.09 Å) bonds per nm², for the two new faces together.", "The slab's two sides differ, so its energy and stress are their means, and any pair of numbers is in the order of the terminations.", "The slab is bare and stoichiometric. A learned potential (PET-OMat) chose its cut.", "The remaining notes are on the crystal's structure and ground state.", "Sm is calculated as trivalent, with its 4f electrons held in the core, so their moment and levels are left out. Its PAW file is pslibrary's, regenerated with an added f projector that was set by agreement with VASP.", "Sm's empty 4f level may really lie below the conduction band, and narrow the gap.", "The gap in r²SCAN is usually too narrow, unless a real 4f level lies inside it."], "caution": "Some of these results are doubtful; see the notes after them.", "structure": {"origin_choice": 2, "cell": {"a": 10.619}, "sites": [["Sm", "16c", 0, 0, 0], ["Zr", "16d", 0.5, 0.5, 0.5], ["O", "8a", 0.125, 0.125, 0.125], ["O", "48f", 0.4133, 0.125, 0.125]], "relaxed_in": "r²SCAN", "starting_structure": "a calculated one from the Materials Project", "slab": {"atoms": 66, "thickness_A": 18.4, "surface_cell": {"a": 7.51, "b": 7.51, "gamma": 120.0}}}, "values": {"mean_surface_energy_J_per_m2": null, "ionisation_energy_eV": null, "electron_affinity_eV": null}, "ground_state": {"method": "r²SCAN", "program": "our DFT code", "energy_above_hull_meV_per_atom": 0, "magnetic_order_without_4f_moments": "none"}, "notes_on_the_results": {"notes": ["As cut, the slab has an electric field inside, from a polar cut or from charge that passes between its sides, and it wasn't relaxed. Another termination of this face needn't have one. Such a field tilts a slab's levels, and makes its energy depend on its thickness. So its figures are unreliable, and none is given as a value.", "The remaining notes are on the crystal's structure and ground state.", "Learned potentials relaxed some other structures of this formula and put them higher, and DFT didn't calculate them, so one may still be lower."], "on_the_method": {"known_error": "None applies, since it gives no value."}}, "run_times": {"this_property": ["The learned potential PET-OMat, first guess at the structure, which DFT may not use (22 atoms): 10 s on 4 vCPUs (AMD EPYC).", "The learned potential PET-OMat, screening and relaxations of candidate slabs, 7 runs: from 10 s (at most 128 atoms) to 6.7 min (at most 128 atoms, 7 faces) on 16 vCPUs (AMD EPYC), summing to 24 min.", "Our DFT code, r²SCAN single point, 23 runs: from 20 s (66 atoms, 9 k-points, cell with vacuum) to 32 min (176 atoms, 30 k-points, cell with vacuum) on 16 vCPUs (AMD EPYC), summing to 2.9 h.", "Our DFT code, r²SCAN single point, 7 runs: from 18 s (22 atoms, 72 k-points) to 40 s (44 atoms, 24 k-points) on 4 vCPUs (AMD EPYC), summing to 3.1 min.", "Our DFT code, r²SCAN single point with band energies, 2 runs (22 atoms, bands at 1 k-point): 7 s (16 k-points) and 8 s (3×3×3 k-mesh) on 4 vCPUs (AMD EPYC).", "Our DFT code, HSE06 single point (22 atoms, 16 k-points): 21 s on 16 vCPUs (AMD EPYC).", "Together these used 53 vCPU-hours.", "These runs were for 8 cuts of its faces together."]}}